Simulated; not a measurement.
{"formula": "Cu2ZnSnS4", "space_group": "I-4", "property": "point defect", "of": {"defect": "Mg on Cu's site", "site": ["Cu", "2c", 0, 0.5, 0.25]}, "method": {"name": "HSE06 supercell at one k-point, with the atoms held where r²SCAN left them after a search in PBEsol, and corrected for its size", "program": "VASP 6.6.1, with our DFT code for the band gap and the permittivities, and pydefect 0.10.1 for the correction", "known_error": "Twenty donors' levels were 0.13 eV from measured ones on average, but the eight deeper than 0.1 eV were 0.3 off and the worst 1.2."}, "notes": ["Charges from +1 to −1 were calculated, in a supercell of 48 atoms whose images lie 10.1 Å apart. There, at one mean-value k-point, away from Γ, VASP relaxed eight defect structures with PBEsol, and then, with r²SCAN, the best at each charge that the defect held. A relaxation stops, often at its first step in the second functional, once it is predicted to gain under 4 meV more in the first or 8 meV in the second, and that gain is counted. One that runs out of steps may have up to 50 meV left. The size correction (after Kumagai and Oba) uses a static permittivity of 10.8 to 11.3 by axis, from our DFT code's perturbation theory with r²SCAN. That functional gives this crystal a direct gap of only 0.48 eV, so the permittivity is a rough one, from a coarse k-mesh that avoids the points of high symmetry. Of two sites it is on the one that is lowest at a charge of +1, by 0.02 eV in PBEsol. Its other charges were started only there, and on another site its levels may differ.", "A DX centre isn't ruled out, since the search has missed that deep state of charge −1 in other such donors. Only the nearest neighbours are listed, so longer bonds may be left out.", "A shallow level's depth isn't the hybrid's own, since the model takes its mass and permittivity from the study in r²SCAN.", "The remaining notes are on the crystal's structure and ground state.", "r²SCAN puts Cu's and Ag's filled d levels too high, so such a compound's gap is typically 0.6 to 1.1 eV too narrow, and can close."], "caution": "Some of these results are doubtful; see the notes after them.", "values": {"host_band_gap_eV": 1.31, "stable_charges": [1, 0], "transition_levels": [{"charges": "+1/0", "above_valence_band_eV": 1.29, "below_conduction_band_eV": 0.02, "kind": "shallow donor"}]}, "structure": {"cell": {"a": 5.414, "c": 10.823}, "sites": [["Cu", "2a", 0, 0, 0], ["Cu", "2c", 0, 0.5, 0.25], ["Zn", "2b", 0, 0, 0.5], ["Sn", "2d", 0, 0.5, 0.75], ["S", "8g", 0.2422, 0.2642, 0.3791]], "relaxed_in": "r²SCAN", "starting_structure": "a measured one from the Crystallography Open Database"}, "ground_state": {"method": "r²SCAN", "program": "our DFT code", "energy_above_hull_meV_per_atom": 2, "magnetic_order": "none"}, "notes_on_the_results": {"notes": ["VASP then ran HSE06 on two of the defect's structures and on the perfect cell, with the atoms held. Those are the states that were stable in r²SCAN or might become so, and the hybrid hasn't tested any other charge. The valence-band top is the perfect cell's highest level, moved by r²SCAN's step from its k-point to the true top, and the gap of 1.3 eV is HSE06's by our DFT code. These values leave out spin–orbit coupling, which hardly changes the ground state's gap.", "As the Fermi level rises through the gap, the defect's charge goes from +1 to 0. (+1/0) is shallow: no deeper state of its electron was found, and a hydrogen-like model with a calculated band mass of 0.15 free-electron masses binds it by roughly 0.017 eV. No negative state was found to be stable in the gap.", "Counting from the valence-band top, the study from r²SCAN's energies, in the same gap, has (+1/0) shallow, about 0.017 eV from the conduction-band bottom by a hydrogen-like model.", "At a charge of +1, it has 4 S at 2.41 Å, where Cu had 4 S at 2.30 Å.", "In HSE06 some of the charge is in a band at a charge of 0, so that state is left out.", "These further numbers aren't settled. A state at a charge of 0 isn't counted, since some of the charge is in a band. If it is counted, then by HSE06's own states, at +1 and 0, (+1/0) lies 0.50 eV inside the conduction band. The energy of so spread an electron depends on the cell. At its one k-point, the perfect crystal's lowest empty level lies 0.72 eV above the conduction-band bottom, and the electron gains up to 0.14 eV by exchange with itself."]}, "run_times": {"this_property": ["Our DFT code, HSE06 single point with band energies (8 atoms, 5×5×5 k-mesh, bands at 1 k-point): 61 s on 16 vCPUs (AMD EPYC).", "Our DFT code, r²SCAN single point with band energies (8 atoms, 128 k-points, bands at 4 k-points): 10 s on 4 vCPUs (AMD EPYC).", "Our DFT code, r²SCAN DFPT permittivity and Born charges with their ground state (8 atoms, 4×4×4 k-mesh): 4.4 min on 4 vCPUs (AMD EPYC).", "Our DFT code, r²SCAN DFPT Γ-point phonons with their ground state (8 atoms, 4×4×4 k-mesh): 4.3 min on 16 vCPUs (AMD EPYC).", "pydefect, finite-size charge corrections, 12 runs: 2 to 4 s each on 4 vCPUs (Intel Xeon), summing to 36 s.", "Its runs, timed or not, include those on the perfect crystal, and the semilocal search for the defect's structures."]}}